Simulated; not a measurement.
{"case": "P in place of Si at the interface of ScSi(010) on Si(001)", "method": "The results below are calculated by density functional theory, and not measured. Each follows the name of its functional. The learned potential PET-MAD relaxed 199 starting structures. From its lowest and displacements of the best, r²SCAN in our DFT code (PAW, 500 eV, Gaussian smearing of 0.1 eV) relaxed 15 to 0.02 eV/Å on a shifted 3×3 k-mesh, and gave the listed sites' values on 6×6. The slab has a dipole correction. Its two ends are held, at the distance that PET-MAD's relaxation or else the clean cell gave, unless r²SCAN's stress across it was over 0.3 GPa and so reset that. HSE06, also in our DFT code, ran on the whole cell at r²SCAN's structures. Its value is its difference from r²SCAN on 4×4, added to r²SCAN's. Taking that on 3×3 instead moves the energies and shifts that are given by up to 0.01 eV. For 4 of HSE06's sites our DFT code warned that a state with a gap or unpaired electrons might lie lower, which wasn't pursued. Band edges are the bulk crystal's in the same functional, placed in the cell by the potential at its atoms. For the lower density, only each region's lowest site, and any undistorted rival of a distorted one, were relaxed again by r²SCAN in a wider cell, with spin where they had it and values on 2×2. The meshes leave a change of under about 0.03 eV between the densities unresolved. A site has spin only where a moment is given. Nothing has spin–orbit coupling.", "check_against_measurements": "This method failed its check against measurements: r²SCAN missed 14 segregation and partition energies at silicides and germanides by 0.46 eV (root mean square), against 0.28 eV for guessing zero, though nearly all of those rest on one study each and about half weren't at equilibrium. Its shifts at the lowest site missed 22 measured changes in the effective barrier, mostly at unknown densities of dopant, by 0.26 eV, against 0.29 eV for guessing no change, and had the right sign for only 11 of the 15 that were 0.1 eV or more. No measurement tested the segregation energy from the semiconductor's interior, which site is lowest, the barriers themselves, or any value in HSE06 or at the lower density.", "numerical_checks": "In 24 cases at contacts, r²SCAN single points in VASP came within 0.08 eV of our DFT code's for one segregation energy each and any shift, and a finer k-mesh moved those by up to 0.04 eV. A longer search found no lower site for that energy but for a form of Se in Si that only a dense sheet can take. A slab thinner by a fifth moved four dopants' energies at one contact by up to 0.07 eV from the semiconductor's interior and 0.13 eV from the metal's.", "limits": "This is one ordered interface at 0 K, with one dopant atom in each cell. It has no steps, dislocations, vacancies, clusters or second phases, which can dominate a real sample, and nothing tests whether so much of the dopant would dissolve.", "interface": "Calculated figures here are r²SCAN's, unless another method is named. ScSi (CrB type, space group Cmcm, with a = 3.99, b = 9.89 and c = 3.66 Å before straining) is laid with its (010) face on Si(001), and its [1 0 0] direction along the semiconductor's [1 1 0]. The semiconductor has r²SCAN's own lattice, and the contact is strained to fit it, by −3.5% along that direction and +5.1% across it. That leaves it under a mean tension of 1.7 GPa, which a relaxed film lacks. That stress lowers a dopant's energy inside the contact by about 0.05 eV for each 5 Å³ that it adds, and does the opposite for one that shrinks the crystal. This orientation was picked because it fits a small cell, and needn't be the one in which a real film grows. The Si ends in a plane of 4 Si. The next plane has 4 Sc, and the one over it 4 Sc. The bonds from the semiconductor to the contact, up to 1.2 times the sum of the covalent radii, are 28 Si–Sc of 2.73 to 2.82 Å. The slab has 29 Å of the semiconductor under 15 Å of the contact. The contact's far face is held on the strained crystal's sites, and is bare. Hydrogen closes every bond of the semiconductor's far face. In r²SCAN the Fermi level lies in or close to the conduction band, so carriers bend the bands, by 0.09 eV between a depth of 8 Å and where the barrier is read. The learned potential PET-MAD searched over where each crystal ends and how the two lie, with single atoms of Sc and Si added or removed, and r²SCAN relaxed 6 of its lowest structures. The lowest of those was taken. Short anneals with that potential then found no lower arrangement of the same atoms. The search may have missed a lower structure, and kept only abrupt ones, so any mixing or further reaction of the two crystals is left out. The structure wasn't compared with a measured one.", "definitions": "The segregation energy is that of the cell with P on the lowest site found at the interface, less that with it on the lowest found in one side's interior, both in place of Si. It is negative where the dopant prefers the interface, which reaches from about 3.8 Å under the boundary to 3.8 Å over it. The boundary is the height at which Si, below, meets ScSi. The energies in sites count from that lowest site at the interface. Every cell is neutral and has one dopant, so in an interior too the dopants form a sheet. Its carriers can pass to the other side, 1 to 2 nm away, so that reference isn't a bulk crystal's at a set Fermi level. The shift is the doped cell's barrier for electrons less the clean cell's, from the electrostatic potential at the deep atoms of each side, so that it includes any band bending in the first 1 to 2 nm. The barrier for holes changes by as much the other way. A barrier lies between the Fermi level and a band edge of bulk Si, and is negative where the Fermi level is in that band. P was also tried in place of Sc or as an interstitial, with DFT only where the potential put that near the lowest. Sites that replace different atoms are compared at the chemical potentials that the crystals Si and ScSi set.", "warnings": ["Some of these results are doubtful; see the notes after them."], "dopant_density_in_1e14_per_cm2": 1.69, "segregation_energy_eV": {"from the interior of Si": {"r2SCAN": null, "HSE06": null}, "from the interior of ScSi": {"r2SCAN": null, "HSE06": null}}, "electron_barrier_shift_eV": {"r2SCAN": null, "HSE06": null}, "lowest_site_at_the_interface": {"relaxed_in": "r2SCAN", "place": "the first atomic layer of Si", "sort": "in place of Si", "height_over_the_boundary_A": -0.1, "neighbours": "5 Sc at 2.60 to 2.61 Å", "replaces_atom": 87, "an_atom_beside_it_bonds_to_one_beside_its_copy_in_the_next_cell": true, "largest_move_of_another_atom_A": 0.8}, "partition_energy_eV": {"inside ScSi less inside Si": {"r2SCAN": -1.19, "HSE06": -1.25}}, "barriers_eV": {"r2SCAN": {"clean": {"for electrons": -0.04, "for holes": 0.82}}, "HSE06": {"clean": {"for electrons": -0.01, "for holes": 1.16}}}, "at_a_lower_density_in_r2SCAN": {"dopant_density_in_1e14_per_cm2": 0.42, "segregation_energy_eV": {"from the interior of Si": -1.15, "from the interior of ScSi": 0.06}, "electron_barrier_shift_eV": 0.0, "neighbours_at_the_interface": "2 Si at 2.64 Å and 7 Sc at 2.64 to 2.93 Å"}, "sites": [{"relaxed_in": "r2SCAN", "place": "the interior of Si", "sort": "in place of Si", "height_over_the_boundary_A": -15.3, "neighbours": "4 Si at 2.36 Å", "replaces_atom": 43, "counts_as_the_interface": false, "energy_eV": {"r2SCAN": 1.54, "HSE06": 1.69}}, {"relaxed_in": "r2SCAN", "place": "the seventh atomic layer of Si", "sort": "in place of Si", "height_over_the_boundary_A": -8.5, "neighbours": "4 Si at 2.36 to 2.37 Å", "replaces_atom": 48, "counts_as_the_interface": false, "energy_eV": {"r2SCAN": 1.53}}, {"relaxed_in": "r2SCAN", "place": "the third atomic layer of Si", "sort": "in place of Si", "height_over_the_boundary_A": -3.2, "neighbours": "4 Si at 2.33 to 2.37 Å", "replaces_atom": 85, "counts_as_the_interface": true, "energy_eV": {"r2SCAN": 1.56, "HSE06": 1.66}, "electron_barrier_shift_eV": {"r2SCAN": 0.02, "HSE06": 0.01}}, {"relaxed_in": "r2SCAN", "place": "the first atomic layer of Si", "sort": "in place of Si", "height_over_the_boundary_A": -0.2, "neighbours": "2 Si at 2.48 to 2.57 Å and 5 Sc at 2.64 to 2.73 Å", "replaces_atom": 87, "counts_as_the_interface": true, "energy_eV": {"r2SCAN": 0.47}, "electron_barrier_shift_eV": {"r2SCAN": 0.0}}, {"relaxed_in": "r2SCAN", "place": "the first atomic layer of Si", "sort": "in place of Si", "height_over_the_boundary_A": -0.1, "neighbours": "5 Sc at 2.60 to 2.61 Å", "replaces_atom": 87, "an_atom_beside_it_bonds_to_one_beside_its_copy_in_the_next_cell": true, "largest_move_of_another_atom_A": 0.8, "counts_as_the_interface": true, "energy_eV": {"r2SCAN": 0.0, "HSE06": 0.0}, "electron_barrier_shift_eV": {"r2SCAN": null, "HSE06": null}}, {"relaxed_in": "r2SCAN", "place": "the third atomic layer of ScSi", "sort": "in place of Si", "height_over_the_boundary_A": 2.9, "neighbours": "2 Si at 2.63 Å and 7 Sc at 2.65 to 2.93 Å", "replaces_atom": 90, "counts_as_the_interface": true, "energy_eV": {"r2SCAN": 0.43}, "electron_barrier_shift_eV": {"r2SCAN": 0.0}}, {"relaxed_in": "r2SCAN", "place": "the interior of ScSi", "sort": "in place of Si", "height_over_the_boundary_A": 9.7, "neighbours": "2 Si at 2.63 Å and 7 Sc at 2.66 to 2.93 Å", "replaces_atom": 122, "counts_as_the_interface": false, "energy_eV": {"r2SCAN": 0.34, "HSE06": 0.44}}], "change_in_an_electrons_potential_energy": {"about": "In r²SCAN, with the dopant on that lowest site: the median over the other atoms in slices of 4 Å, against the deep atoms of Si.", "height_over_the_boundary_A": [-29, -26, -22, -18, -14, -10, -6, -2, 2, 6, 10, 14], "eV": [0.0, 0.0, 0.0, 0.0, 0.01, 0.03, 0.03, 0.09, -0.09, -0.05, -0.06, -0.06]}, "why_null": ["For r²SCAN's segregation energy from Si, HSE06's segregation energy from Si, r²SCAN's segregation energy from ScSi, HSE06's segregation energy from ScSi, r²SCAN's shift, HSE06's shift and a shift in sites: a site's form may exist only in a dense sheet, and no wider cell bore it out."], "structures": {"about": "Cartesian positions in Å, both relaxed in r²SCAN. The doped one has the lowest site at the interface, and began from PET-MAD's relaxed structure. Atoms count from 1.", "cell": [[7.6993, 0.0, 0.0], [0.0, 7.6993, 0.0], [0.0, 0.0, 58.3135]], "boundary_z": 36.73, "held_atoms": [1, 2, 9, 10, 17, 18, 25, 26, 33, 34, 35, 36, 37, 38, 39, 40, 123, 124, 131, 132, 139, 140, 147, 148], "clean": ["Si 1.607 5.764 7.814", "Si 1.955 7.689 9.099", "Si 3.876 3.839 10.459", "Si 3.839 5.764 11.820", "Si 5.763 1.915 13.182", "Si 5.765 3.840 14.543", "Si 7.690 7.690 15.905", "Si 7.689 1.916 17.267", "Si 1.607 1.914 7.814", "Si 1.955 3.839 9.099", "Si 3.876 7.689 10.460", "Si 3.839 1.915 11.820", "Si 5.763 5.765 13.181", "Si 5.765 7.689 14.543", "Si 7.690 3.840 15.905", "Si 7.689 5.765 17.268", "Si 5.457 5.764 7.813", "Si 5.805 7.689 9.099", "Si 0.026 3.840 10.459", "Si 7.688 5.764 11.820", "Si 1.914 1.915 13.182", "Si 1.916 3.840 14.543", "Si 3.840 7.690 15.905", "Si 3.840 1.916 17.267", "Si 5.457 1.914 7.814", "Si 5.805 3.839 9.099", "Si 0.026 7.689 10.460", "Si 7.688 1.915 11.820", "Si 1.914 5.765 13.182", "Si 1.916 7.690 14.543", "Si 3.840 3.841 15.905", "Si 3.840 5.765 17.267", "H 0.133 5.764 7.613", "H 2.172 5.764 6.440", "H 2.174 1.914 6.441", "H 0.134 1.914 7.611", "H 3.983 5.764 7.611", "H 6.024 5.764 6.440", "H 3.983 1.914 7.613", "H 6.022 1.914 6.440", "Si 1.915 5.766 18.630", "Si 1.915 7.691 19.992", "Si 3.839 3.841 21.354", "Si 3.840 5.766 22.716", "Si 5.764 1.917 24.078", "Si 5.765 3.842 25.441", "Si 7.690 7.691 26.803", "Si 7.690 1.917 28.165", "Si 1.915 5.766 29.527", "Si 1.915 7.691 30.888", "Si 3.840 3.840 32.250", "Si 1.915 1.916 18.630", "Si 1.915 3.841 19.992", "Si 3.839 7.691 21.354", "Si 3.840 1.917 22.716", "Si 5.764 5.766 24.078", "Si 5.765 7.691 25.441", "Si 7.690 3.841 26.803", "Si 7.690 5.766 28.165", "Si 1.915 1.916 29.527", "Si 1.915 3.841 30.888", "Si 3.840 7.690 32.250", "Si 5.764 5.766 18.630", "Si 5.764 7.691 19.992", "Si 7.689 3.841 21.354", "Si 7.689 5.766 22.716", "Si 1.915 1.917 24.078", "Si 1.915 3.842 25.441", "Si 3.840 7.691 26.803", "Si 3.840 1.917 28.165", "Si 5.765 5.766 29.527", "Si 5.765 7.691 30.888", "Si 7.690 3.841 32.250", "Si 5.764 1.916 18.630", "Si 5.764 3.841 19.992", "Si 7.689 7.691 21.354", "Si 7.689 1.917 22.716", "Si 1.915 5.766 24.078", "Si 1.915 7.691 25.441", "Si 3.840 3.841 26.803", "Si 3.840 5.766 28.165", "Si 5.765 1.916 29.527", "Si 5.765 3.841 30.888", "Si 7.690 7.690 32.250", "Si 3.840 5.765 33.601", "Si 5.765 1.916 34.951", "Si 5.765 3.841 36.452", "Sc 3.840 1.916 37.020", "Sc 5.765 3.842 39.175", "Si 3.840 1.917 39.767", "Sc 3.840 7.691 41.947", "Si 5.765 1.917 41.341", "Si 3.840 1.916 33.601", "Si 5.765 5.765 34.951", "Si 5.764 7.690 36.452", "Sc 3.840 5.765 37.020", "Sc 5.765 7.691 39.175", "Si 3.840 5.766 39.767", "Sc 3.840 3.842 41.946", "Si 5.765 5.767 41.341", "Si 7.690 5.765 33.601", "Si 1.915 1.916 34.951", "Si 1.915 3.841 36.452", "Sc 7.690 1.915 37.020", "Sc 1.915 3.842 39.175", "Si 7.690 1.917 39.767", "Sc 7.690 7.692 41.947", "Si 1.915 1.917 41.341", "Si 7.690 1.916 33.601", "Si 1.915 5.765 34.951", "Si 1.916 7.690 36.452", "Sc 7.690 5.766 37.020", "Sc 1.916 7.691 39.175", "Si 7.690 5.767 39.767", "Sc 7.690 3.842 41.946", "Si 1.915 5.767 41.341", "Sc 1.915 5.769 44.113", "Si 7.690 3.844 44.716", "Sc 7.689 1.919 46.881", "Sc 1.914 3.844 49.073", "Si 7.689 1.919 49.648", "Si 1.915 3.844 46.290", "Sc 7.689 7.694 51.813", "Si 1.914 1.920 51.221", "Sc 1.915 1.919 44.113", "Si 7.690 7.693 44.716", "Sc 7.689 5.769 46.881", "Sc 1.915 7.694 49.073", "Si 7.689 5.769 49.648", "Si 1.915 7.694 46.290", "Sc 7.689 3.845 51.813", "Si 1.914 5.769 51.221", "Sc 5.765 5.769 44.113", "Si 3.840 3.844 44.716", "Sc 3.840 1.919 46.881", "Sc 5.764 3.844 49.073", "Si 3.839 1.920 49.648", "Si 5.765 3.844 46.290", "Sc 3.839 7.694 51.813", "Si 5.764 1.920 51.221", "Sc 5.765 1.919 44.113", "Si 3.840 7.693 44.716", "Sc 3.840 5.769 46.881", "Sc 5.764 7.694 49.073", "Si 3.839 5.769 49.648", "Si 5.765 7.693 46.290", "Sc 3.839 3.845 51.813", "Si 5.764 5.769 51.221"], "doped": ["Si 1.607 5.764 7.774", "Si 1.955 7.689 9.059", "Si 3.876 3.839 10.420", "Si 3.839 5.764 11.781", "Si 5.764 1.915 13.143", "Si 5.766 3.840 14.504", "Si 7.691 7.690 15.868", "Si 7.691 1.916 17.230", "Si 1.607 1.914 7.774", "Si 1.955 3.839 9.059", "Si 3.876 7.689 10.420", "Si 3.839 1.915 11.781", "Si 5.764 5.765 13.143", "Si 5.766 7.689 14.505", "Si 7.691 3.840 15.867", "Si 7.690 5.764 17.230", "Si 5.457 5.764 7.774", "Si 5.805 7.689 9.059", "Si 0.026 3.839 10.420", "Si 7.689 5.764 11.781", "Si 1.914 1.915 13.143", "Si 1.917 3.840 14.505", "Si 3.842 7.690 15.868", "Si 3.842 1.916 17.230", "Si 5.457 1.914 7.774", "Si 5.805 3.839 9.059", "Si 0.026 7.689 10.420", "Si 7.689 1.914 11.781", "Si 1.914 5.765 13.143", "Si 1.917 7.689 14.505", "Si 3.842 3.840 15.867", "Si 3.842 5.764 17.230", "H 0.133 5.764 7.573", "H 2.172 5.764 6.401", "H 2.174 1.914 6.401", "H 0.134 1.914 7.572", "H 3.983 5.764 7.571", "H 6.024 5.764 6.401", "H 3.983 1.914 7.574", "H 6.022 1.914 6.400", "Si 1.916 5.764 18.592", "Si 1.916 7.690 19.951", "Si 3.841 3.841 21.320", "Si 3.839 5.769 22.680", "Si 5.765 1.911 24.039", "Si 5.765 3.842 25.387", "Si 7.692 7.692 26.778", "Si 7.683 1.929 28.130", "Si 1.915 5.733 29.478", "Si 1.915 7.691 30.762", "Si 3.870 3.841 32.258", "Si 1.916 1.917 18.592", "Si 1.916 3.841 19.956", "Si 3.839 7.691 21.315", "Si 3.839 1.914 22.680", "Si 5.765 5.773 24.039", "Si 5.765 7.692 25.414", "Si 7.678 3.842 26.757", "Si 7.683 5.756 28.130", "Si 1.915 1.951 29.478", "Si 1.915 3.842 30.905", "Si 3.776 7.691 32.170", "Si 5.766 5.765 18.593", "Si 5.766 7.690 19.955", "Si 7.691 3.841 21.320", "Si 7.692 5.769 22.680", "Si 1.916 1.916 24.046", "Si 1.915 3.842 25.408", "Si 3.838 7.692 26.778", "Si 3.846 1.929 28.130", "Si 5.765 5.772 29.505", "Si 5.765 7.692 30.883", "Si 7.661 3.841 32.258", "Si 5.766 1.916 18.593", "Si 5.766 3.841 19.957", "Si 7.693 7.691 21.315", "Si 7.692 1.914 22.680", "Si 1.916 5.767 24.046", "Si 1.915 7.691 25.411", "Si 3.852 3.842 26.757", "Si 3.847 5.756 28.130", "Si 5.765 1.913 29.505", "Si 5.765 3.842 30.861", "Si 7.754 7.691 32.170", "Si 3.820 5.796 33.568", "Si 5.765 1.182 34.685", "P 5.766 3.838 36.612", "Sc 3.957 1.987 36.921", "Sc 5.765 3.840 39.209", "Si 3.835 1.916 39.744", "Sc 3.825 7.689 41.941", "Si 5.765 1.917 41.353", "Si 3.819 1.887 33.569", "Si 5.765 6.497 34.686", "Si 5.765 7.689 36.723", "Sc 3.957 5.692 36.922", "Sc 5.765 7.689 39.286", "Si 3.835 5.762 39.743", "Sc 3.840 3.840 41.943", "Si 5.765 5.762 41.353", "Si 7.712 5.796 33.569", "Si 1.916 1.903 34.936", "Si 1.916 3.840 36.426", "Sc 7.574 1.986 36.922", "Sc 1.915 3.839 39.156", "Si 7.695 1.916 39.744", "Sc 7.705 7.689 41.941", "Si 1.915 1.922 41.329", "Si 7.712 1.886 33.569", "Si 1.916 5.776 34.936", "Si 1.916 7.689 36.433", "Sc 7.573 5.692 36.921", "Sc 1.915 7.688 39.155", "Si 7.695 5.762 39.743", "Sc 7.689 3.840 41.943", "Si 1.915 5.757 41.329", "Sc 1.915 5.766 44.103", "Si 7.690 3.842 44.716", "Sc 7.690 1.918 46.880", "Sc 1.914 3.844 49.072", "Si 7.689 1.919 49.648", "Si 1.915 3.842 46.287", "Sc 7.689 7.694 51.814", "Si 1.914 1.920 51.221", "Sc 1.915 1.918 44.103", "Si 7.690 7.692 44.717", "Sc 7.690 5.767 46.880", "Sc 1.914 7.694 49.073", "Si 7.689 5.769 49.648", "Si 1.915 7.692 46.288", "Sc 7.689 3.845 51.814", "Si 1.914 5.769 51.221", "Sc 5.764 5.763 44.114", "Si 3.839 3.842 44.716", "Sc 3.839 1.918 46.880", "Sc 5.764 3.844 49.074", "Si 3.839 1.919 49.648", "Si 5.764 3.842 46.293", "Sc 3.839 7.694 51.814", "Si 5.764 1.920 51.221", "Sc 5.764 1.921 44.114", "Si 3.839 7.692 44.717", "Sc 3.839 5.767 46.880", "Sc 5.764 7.694 49.073", "Si 3.839 5.769 49.648", "Si 5.764 7.692 46.288", "Sc 3.839 3.845 51.814", "Si 5.764 5.769 51.221"]}, "notes_on_the_results": {"warnings": ["In r²SCAN the Fermi level of the clean cell lies at or past a band edge of Si. Carriers then limit the shift, which depends on the method's gap and the slab's thickness.", "In HSE06 the Fermi level of the clean cell lies at or past a band edge of Si. Carriers then limit the shift, which depends on the method's gap and the slab's thickness.", "At the interface, the lowest site is a distorted one only at the higher density, and the lower density's values take an undistorted one.", "On one or more of the main sites, an atom beside P bonds to one beside its copy in the next cell. A lone dopant may not be able to take that form, so any values at the lower density are the better guide."]}, "run_times": ["r²SCAN relaxation in our DFT code, 18 runs (148 atoms): 131 to 283 s each on 16 vCPUs (AMD EPYC).", "search of the dopant's sites with the learned potential PET-MAD (148 atoms): 474 s on 16 vCPUs (AMD EPYC).", "r²SCAN single point in our DFT code, 21 runs (148 atoms): 91 to 663 s each on 16 vCPUs (AMD EPYC).", "HSE06 single point in our DFT code, 10 runs (148 atoms): 212 to 433 s each on 32 vCPUs (AMD EPYC).", "run in our DFT code that needed a larger machine, 5 runs (592 atoms): 538 to 953 s each on 60 vCPUs (AMD EPYC, Intel Xeon).", "r²SCAN relaxation in our DFT code, 5 runs (592 atoms): 842 to 1,064 s each on 60 vCPUs (AMD EPYC, Intel Xeon).", "run in our DFT code that needed a larger machine, 3 runs (592 atoms): 289 to 722 s each on 32 vCPUs (AMD EPYC).", "r²SCAN single point in our DFT code, 3 runs (592 atoms): 481 to 665 s each on 60 vCPUs (Intel Xeon).", "r²SCAN single point in our DFT code, 2 runs (592 atoms): 736 to 808 s each on 32 vCPUs (AMD EPYC).", "r²SCAN band edges of a bulk crystal in our DFT code, 2 runs (2 atoms): 5 s each on 16 vCPUs (AMD EPYC).", "HSE06 band edges of a bulk crystal in our DFT code (2 atoms): 7 s on 16 vCPUs (AMD EPYC)."]}